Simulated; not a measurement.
{"formula": "Hg3UF6", "space_group": "P-31m", "property": "magnetic ground state among collinear orders", "method": {"name": "r²SCAN+rVV10", "program": "dft", "known_error": "On compounds of Ce, Yb and the actinides in our tests, it told rightly whether a magnet has a net moment or is an antiferromagnet in 29 of 41, and gave moments to 30 of 43 that have no magnetic order."}, "notes": ["The moments are spins alone, and a site's is that within a sphere whose radius is about 0.4 of its atom's shortest bond.", "The values with spin–orbit coupling rest on a further run, with no atom moved and the spins started along c. All the others leave it out. A small change in an actinide's spin doesn't show that the coupling matters little.", "The polarisation is averaged over about 0.1 eV.", "A partly filled 5f shell has several states in r²SCAN, and a calculation can end in one that is up to 0.1 eV per atom above the lowest, with another gap and another ranking of the magnetic orders. In our tests against measurement, r²SCAN bound uranium's fluorides and chlorides too strongly, by 0.06 to 0.24 eV per atom, and most at its highest valences.", "The moments on uranium are the spins alone, without the orbital moment, which opposes the spin and is usually as large or larger. The real moments on uranium, and their order, may be quite different, or they may vanish.", "r²SCAN+rVV10 can give a metal moments that are too large, or that the real one lacks, and can choose the wrong order."], "caution": "Some of these results are doubtful; see the notes after them.", "values": {"magnetic_order": "ferromagnetic", "kind_of_order_is_decided_in_this_method": false, "net_moment_μB_per_formula_unit": 1.0, "magnetisation_T": 0.069, "site_moments_μB": {"U": 0.87}, "spin_polarisation_at_fermi_level_percent": 0, "with_spin_orbit": {"sizes_of_spin_moments_μB": {"U": 0.81}, "net_spin_moment_μB_per_formula_unit": 1.04}, "without_it_on_the_same_k_points": {"sizes_of_spin_moments_μB": {"U": 0.87}, "net_spin_moment_μB_per_formula_unit": 1.0}, "list_of_orders": [{"order": "spins opposed in none of the U–U pairs at 5.07 Å and all at 7.67 Å", "energy_meV_per_magnetic_atom": 0.0}, {"order": "parallel spins", "energy_meV_per_magnetic_atom": 0}, {"order": "spins opposed in 2/3 of the U–U pairs at 5.07 Å and all at 7.67 Å", "energy_meV_per_magnetic_atom": 0.1}, {"order": "spins opposed in 2/3 of the U–U pairs at 5.07 Å and none at 7.67 Å", "energy_meV_per_magnetic_atom": 0.1}]}, "structure": {"cell": {"a": 5.052, "c": 7.679}, "sites": [["Hg", "1a", 0, 0, 0], ["Hg", "2c", "1/3", "2/3", 0], ["U", "1b", 0, 0, 0.5], ["F", "6k", 0.3273, 0, 0.3354]], "relaxed_in": "r²SCAN+rVV10", "starting_structure": "a calculated one, made by putting other elements into a structure from the Materials Project or the Crystallography Open Database and relaxing it with the learned potential PET-OMat"}, "ground_state": {"method": "r²SCAN+rVV10", "program": "dft", "energy_above_hull_meV_per_atom": 0}, "notes_on_the_results": {"notes": ["By their coarse meshes of k-points, the list's energies can be several meV off.", "The magnetic order is undecided, since the lowest states are too close to rank with confidence. One of them has opposed spins and no net moment, and the values are for another.", "This is the lowest state found from five collinear starts. The list's distances and energies, per U, are from rougher runs with fewer k-points, on the structure relaxed from parallel spins. With the two compared states relaxed and with the full k-points, the best other state lies within 0.1 meV per U of it. The list leaves out the state without moments, which lies at +628.", "r²SCAN puts the filled 5f levels of uranium too high and the empty ones too low, which can close a gap, and then makes its magnetic order and spin polarisation unreliable. Such salts are usually insulators, so the real crystal may well have a gap."]}}